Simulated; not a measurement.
{"step": "HCOOH* → CHOH* + O*", "covered_by": "(Cp)*, 2 in the cell, or 1.3 a nm²", "abbreviations": {"Cp": "cyclopentadienyl, C5H5"}, "face": "Ru(0001)", "about": "Part of a network of reactions for the thermal atomic layer deposition of Ru on itself. The slab was cut from the crystal at rev-vdW-DF2's lattice (a = 2.711, c = 4.276 Å), and is 6.4 Å thick, with its lowest 50% of atoms held. In rev-vdW-DF2's tests of this slab with Cl, CO and an adatom, a finer k-mesh than the energies' moved an energy of adsorption by up to 0.01 eV (0.5%), a wider cell (where the site was the same) by 0.01 eV (0.6%), and more held layers by 0.07 eV (3.3%), where the percentages are of those energies' mean size.", "method": "Plane-wave PAW DFT in our DFT code. rev-vdW-DF2 made the structures and vibrations, from starts that learned potentials proposed, and r²SCAN+rVV10, optB88-vdW and RPBE are single points on those structures. optB88-vdW is close kin to rev-vdW-DF2, so their agreement shows little. RPBE has no dispersion, so it binds large fragments too weakly, to the slab and to each other. A star marks what is adsorbed. Energies are electronic, with no zero-point energy unless they say so. PET-MAD ran with D3 dispersion. The slab is Ru100, with its lowest 50 atoms held, in a cell of 1.59 nm² by 22.5 Å, with a dipole correction. Its k-mesh is 2×2 shifted for structures and 3×3 shifted for energies, which are extrapolated from a Gaussian smearing of 0.2 eV. Each energy had a search for lower electronic states. rev-vdW-DF2's also tested for a magnet, and the other methods have spin only where it found one. In a bond or a structure the slab's atoms are marked (s) and the layer's (l), and z is from the slab's highest atom under the layer alone. Atoms count as bonded within 1.22 times the sum of their covalent radii plus 0.1 Å, and hollows of different stacking aren't told apart. Wavenumbers are with the slab held still, so by the reduced mass the stretch of a bond to one of its atoms is too low, by up to about half where that atom is much the lighter. The layer is held still too, so the stretch of a heavy atom's bond to one of its light atoms can be several times too low. The layer's copies are spectators, and whatever the equation names is added to them. Every structure has that same count, which stay whole on the slab but are arranged anew, and its energy is taken against the layer alone, as its own search arranged it, which needn't be the lowest way. What is added can squeeze the spectators into the rest of a small cell, which can cost more than on a wide face at this coverage. Only a metal atom that is added, bare or in a complex, may bond to spectators, and not if one of its ligands is their like. Any other bond to one counts as another species, and so as another step. Whether such a layer would form, or last at a process's temperature, isn't tested here. Each reactant and product is at its lowest found, in a cell of its own with the whole layer.", "the_layer_alone_in_rev-vdW-DF2": {"copies_by_their_bonds": {"C to 1 Ru (×5)": 2}}, "search": "The learned potential PET-MAD began 18 scans and 40 guesses with the bonds half made, tried tops in 64 further arrangements of the spectators, and refined the lowest. DFT tried 3 of its lowest paths, and a lower one may exist. Moves between sites, of the spectators too, are taken to be faster than the step.", "known_errors": ["Against 15 barriers of small molecules on Ru, Rh, Ir and NiAl, derived from measurements (three are those of functionals that match molecular beams, one of them RPBE), the mean absolute error was 0.41 eV (46% of the mean size) in rev-vdW-DF2, 0.50 (55%) in r²SCAN+rVV10, 0.35 (39%) in optB88-vdW and 0.16 (18%) in RPBE. On average rev-vdW-DF2 put the 7 from the gas 0.56 eV (77%) too low, the 5 splittings on the surface 0.29 eV (31%) too low and the 3 recombinations 0.28 eV (22%) too high. In rev-vdW-DF2, 29 differences between them of over 0.2 eV (0.87 on average) were 58% off, and 86% had the right sign. So rev-vdW-DF2 missed our pass mark (0.2 eV and 25%, with differences under 50% off and 85% right in sign). RPBE met it. Trends between faces are barely tested. No measured case had a halogen, a precursor or a large ligand, or was on Mo or a silicide.", "That check is of clean faces. Among spectators only two values were checked, water's binding among O on Ru and CO's barrier to burning among O on Rh (with 0.44 of a layer, against the measured 0.5), and the mean absolute error was 0.18 eV (20% of the mean size) in rev-vdW-DF2, 0.33 (37%) in r²SCAN+rVV10, 0.18 (21%) in optB88-vdW and 0.27 (30%) in RPBE. These are too few for a pass.", "A lower arrangement may exist. A fragment that is no step's reactant has seldom had such a start.", "Of 161 random states and tops on covered faces, a search twice as long from another seed found one lower by over 0.1 eV for 29 (18%), by 1.12 eV at most, and only a higher one for 25. It found one for 1 of the 2 that had none.", "In 14 random cases with no spin in the narrower cells, VASP's r²SCAN+rVV10 gave the saddles' heights over their two ends within 0.008 eV of this program's on average (1.0% of their mean size), and 0.04 eV at worst."], "outcome": "The top is a saddle that was converged on DFT's forces, with a negative curvature along its mode. DFT relaxations from its two sides gave the structures before and after it. Those could stop at 0.05 eV/Å, so either may be a shelf and no true minimum.", "top_above_the_reactants_eV": {"covered": {"rev-vdW-DF2": 0.79, "r²SCAN+rVV10": 0.82, "optB88-vdW": 0.82, "RPBE": 0.97, "range": "0.18 eV, 21% of their mean size (0.03 eV without RPBE)"}, "clean": {"rev-vdW-DF2": 0.59, "r²SCAN+rVV10": 0.55, "optB88-vdW": 0.63, "RPBE": 0.9}}, "top_above_the_free_molecule_eV": {"covered": {"rev-vdW-DF2": -0.04, "r²SCAN+rVV10": -0.19, "optB88-vdW": -0.05, "RPBE": 0.9, "range": "1.09 eV, 369% of their mean size (0.15 eV without RPBE)", "signs": "differ, but only by RPBE's"}, "clean": {"rev-vdW-DF2": -0.25, "r²SCAN+rVV10": -0.47, "optB88-vdW": -0.23, "RPBE": 0.72}}, "top_above_the_products_eV": {"covered": {"rev-vdW-DF2": 1.38, "r²SCAN+rVV10": 1.52, "optB88-vdW": 1.36, "RPBE": 1.11, "range": "0.41 eV, 31% of their mean size (0.16 eV without RPBE)"}, "clean": {"rev-vdW-DF2": 1.2, "r²SCAN+rVV10": 1.31, "optB88-vdW": 1.19, "RPBE": 1.06}}, "reaction_energy_eV": {"covered": {"rev-vdW-DF2": -0.59, "r²SCAN+rVV10": -0.7, "optB88-vdW": -0.54, "RPBE": -0.14, "range": "0.56 eV, 114% of their mean size (0.16 eV without RPBE)", "signs": "agree"}, "clean": {"rev-vdW-DF2": -0.61, "r²SCAN+rVV10": -0.76, "optB88-vdW": -0.56, "RPBE": -0.15}}, "rise_of_the_top_from_the_clean_face_eV": {"rev-vdW-DF2": 0.22, "r²SCAN+rVV10": 0.28, "optB88-vdW": 0.19, "RPBE": 0.18, "range": "0.10 eV, 46% of their mean size (0.09 eV without RPBE)", "signs": "agree"}, "rates": {"about": "By transition-state theory, at kT/h over the highest in free energy of the top and the two sides, with no tunnelling, diffusion or count of equivalent paths. Where two fragments meet, a constant is per site, and is to be multiplied by both coverages. The adsorbate's atoms vibrate harmonically on a rigid slab, with imaginary modes and those under 50 cm⁻¹ raised to that, which understates the entropy of what is loosely bound. They leave out the layer's own vibrations and the entropy of its arrangements.", "°C": [200, 300, 400], "forward": {"rev-vdW-DF2_zero_point_change_to_the_top_eV": -0.03, "rev-vdW-DF2_prefactor_over_the_top_at_300_°C_per_s": "1.3e+12", "log10_rate_constant_per_s": {"rev-vdW-DF2": [4.0, 5.4, 6.5], "r²SCAN+rVV10": [3.7, 5.2, 6.2], "optB88-vdW": [3.7, 5.2, 6.3], "RPBE": [2.1, 3.9, 5.1], "range": [1.9, 1.5, 1.4], "range_without_RPBE": [0.3, 0.2, 0.3]}}, "backward": {"rev-vdW-DF2_zero_point_change_to_the_top_eV": 0.01, "rev-vdW-DF2_prefactor_over_the_top_at_300_°C_per_s": "1.9e+13", "log10_rate_constant_per_s": {"rev-vdW-DF2": [-1.6, 1.0, 2.9], "r²SCAN+rVV10": [-3.1, -0.2, 1.8], "optB88-vdW": [-1.3, 1.3, 3.1], "RPBE": [1.3, 3.4, 4.9], "range": [4.4, 3.6, 3.1], "range_without_RPBE": [1.8, 1.5, 1.3]}}, "from_the_gas": {"about": "Of an ideal gas that is trapped at every collision, and then either leaves or takes this step, on 15 sites a nm². It assumes a free way to where the path begins, which may be a ready hole in the layer, so the real chance may be orders of magnitude lower.", "collisions_per_site_and_s_at_10_Pa": [12000.0, 11000.0, 10000.0], "log10_chance_per_collision_if_the_way_in_is_free": {"rev-vdW-DF2": [-4.2, -4.2, -4.1], "r²SCAN+rVV10": [-2.6, -2.8, -3.0], "optB88-vdW": [-4.1, -4.1, -4.1], "RPBE": [-14.2, -12.4, -11.2], "range": [11.6, 9.6, 8.2], "range_without_RPBE": [1.6, 1.4, 1.1]}}}, "in_rev-vdW-DF2": {"apart": {"HCOOH*": "O to 1 Ru", "CHOH*": "C to 2 Ru; O to 1 Ru", "O*": "O to 3 Ru"}, "along_the_path": {"before": {"eV_against_the_top_on_the_structures_mesh": -0.48, "parting_O1–C2_Å": 1.38, "bonded": "O to 2 Ru; C to 1 Ru"}, "top": {"eV_against_the_top_on_the_structures_mesh": 0.0, "parting_O1–C2_Å": 1.81, "bonded": "O to 3 Ru; C to 1 Ru"}, "after": {"eV_against_the_top_on_the_structures_mesh": -1.15, "parting_O1–C2_Å": 2.88, "bonded": "O to 3 Ru; C to 3 Ru; H to 1 Ru"}}, "at_the_top": {"bonds_to_the_slab_Å": {"O1–Ru(s)": [2.06, 2.06, 2.15], "C2–Ru(s)": [2.02]}, "own_bonds_Å": {"C2–H3": 1.1, "C2–O4": 1.32, "O4–H5": 1.0}, "bader_charge_e": -0.71, "bader_charges_e": {"O1": -0.85, "C2": 0.63, "H3": 0.08, "O4": -1.1, "H5": 0.53}, "work_function_eV": {"the_layer_alone": 4.33, "with_it": 4.26}, "wavenumbers_cm-1": "288i 83 152 247 285 352 441 536 650 977 1165 1209 1354 3022 3129", "to_the_nearest_spectators_Å": ["H5–H(l) 2.97", "O4–H(l) 2.98"], "structure_Å": "O1 0.00 0.00 1.31; C2 1.46 -0.78 2.05; H3 1.76 0.09 2.65; O4 1.13 -1.80 2.82; H5 1.02 -2.60 2.22; Ru(s) -1.27 -0.86 -0.08; Ru(s) 1.50 -0.86 0.03; Ru(s) 0.08 1.57 -0.02; H(l) 0.03 -5.38 2.52; H(l) -1.80 -2.31 2.56"}}, "notes": ["Some of the clean face's values are from a cell of another width."], "doubts": ["The barrier to getting through the layer from the gas has no estimate here, and may be what limits this step.", "Some of these results are doubtful; see the notes after them."], "notes_on_the_results": {"doubts": ["In rev-vdW-DF2 1 of 4 starts of CHOH* didn't stay as they were. The lowest of those became COH* + H*, 0.82 eV below the given state, which may be short-lived.", "In rev-vdW-DF2 1 of 4 starts of CHOH* on the clean face didn't stay as they were. The lowest of those became COH* + H*, 0.90 eV below the given state, which may be short-lived."]}, "run_times": ["a search for a fragment's layers with the learned potential PET-MAD (180 atoms): 3,117 s on 16 vCPUs (AMD EPYC).", "anneals by molecular dynamics, and relaxations with a learned potential, and not DFT (120 atoms): 111 s on one shared H100.", "relaxations with a learned potential, and not DFT (120 atoms): 2 s on one shared H100.", "rev-vdW-DF2 relaxation of a slab in our DFT code, 4 runs (120 atoms): 376 to 642 s each on 16 vCPUs (AMD EPYC).", "rev-vdW-DF2 single point on a slab in our DFT code, with a search for lower electronic states, 4 runs (120 to 125 atoms): 217 to 1,649 s each on 16 vCPUs (AMD EPYC, Intel Xeon).", "a search for a fragment's poses with the learned potential PET-MAD (105 atoms): 618 s on 16 vCPUs (AMD EPYC).", "a search for a step's saddles with the learned potential PET-MAD, 2 runs (105 to 125 atoms): 1,487 to 2,267 s each on 16 vCPUs (AMD EPYC, Intel Xeon).", "a search for a fragment's poses among spectators with the learned potential PET-MAD (125 atoms): 658 s on 16 vCPUs (Intel Xeon).", "rev-vdW-DF2 search for a saddle and its ends in our DFT code, with the learned potential PET-MAD choosing the steps (125 atoms): 8,246 s on 16 vCPUs (Intel Xeon).", "r²SCAN+rVV10 single point on a slab in our DFT code, with a search for lower electronic states, 2 runs (120 to 125 atoms): 423 to 756 s each on 16 vCPUs (AMD EPYC, Intel Xeon).", "optB88-vdW single point on a slab in our DFT code, with a search for lower electronic states, 2 runs (120 to 125 atoms): 151 to 198 s each on 16 vCPUs (AMD EPYC, Intel Xeon).", "RPBE single point on a slab in our DFT code, with a search for lower electronic states, 2 runs (120 to 125 atoms): 87 to 108 s each on 16 vCPUs (AMD EPYC).", "rev-vdW-DF2 force constants of an adsorbate by finite differences in our DFT code (125 atoms): 2,490 s on 16 vCPUs (Intel Xeon)."]}